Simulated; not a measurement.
{"material": "amorphous Dy₀.₉Hf₀.₁O₁.₅₅ on GaP", "family": "amorphous insulators on silicon, germanium and other cubic channels", "design": {"channel": "GaP", "host": "Dy", "guest": "Hf", "share": 0.1, "nitrogen": 0}, "what": "one periodic stack of partly crystallised Dy₀.₉Hf₀.₁O₁.₅₅ and GaP(001), with two interfaces", "formula": "Dy40Ga48Hf4O80P40", "method": "A stack is periodic, with two abrupt interfaces on GaP(001), and has no native oxide, interlayer, hydrogen or fixed charge. Both of the channel's faces end in Ga. The insulator has just enough extra anions to take the electrons of the faces' cut bonds. The insulator was melted and quenched between the faces by the learned potential PET-MAD, with every mass set to 25 u, under restraints that keep the channel whole, its back bonds free of anions, the anions apart and the film unpolarised. Then r²SCAN relaxed it for up to about eight steps at one k-point, with the channel's inner planes held, and lined up the two sides by the potentials at their atoms. The insulator's edges are medians over 6 cells of the glass alone, which PET-MAD quenched and r²SCAN relaxed. They are from PBE0 with 1/ε∞ of exact exchange, in one snapshot of PET-MAD's zero-point and 300 K vibrations. The channel's edges are HSE06's at r²SCAN's lattice, with the valence edge raised as spin–orbit coupling raises r²SCAN's. The code is our DFT code, but for the channel's lattice and spin–orbit shift and the glass's ε∞, which are VASP's.", "check_against_measurements": {"summary": "This method failed its check, against internal photoemission from one group on 12 channels and photoemission from seven groups on silicon. Between channels, a change in the insulator's conduction edge over the channel's valence edge was 0.68 eV off (root mean square), where 0.5 was allowed and predicting no change gives 0.70. A change of insulator was 0.69 eV off for electrons, against 0.64, and 0.87 for holes, against 0.92. Without silica, both were about twice as far off as predicting no change. Against internal photoemission, the conduction edges of insulators other than silica lay 0.5 eV too low on silicon, on average, and 0.5 eV too high on germanium. Barriers for holes were 0.7 eV too high on average, and Al₂O₃'s and HfO₂'s on silicon 0.9 to 2.3 eV too high. Nine of the alloy channels weren't compared, SiGe among them. The channel's gap, which the barrier for electrons subtracts, is unchecked, as are the density, the permittivity and the bonds.", "properties": {}}, "known_limit": "Where our DFT code holds a lanthanide's 4f shell in the core, it uses pslibrary's PAW files with an added f projector. That projector was set by agreement with VASP, so a repeat in VASP isn't wholly independent.", "caveats": ["The potential feels no long-range field, and it sets where the ions near the interface end up, and so the interface's dipole. Melting eight pairs again in r²SCAN moved their mean barriers by up to 0.7 eV, and the standard errors leave that out.", "A stack has a gap if r²SCAN gives it over 0.3 eV at its one k-point. The others are averaged in, and the mean is unsound if they are the majority.", "The learned potential treated Dy as Y. DFT has Dy with its 4f shell in the core, so the edges leave out any 4f levels.", "By our own rule, a cell is partly crystallised if its cations' strongest Bragg peak is over half a perfect crystal's. Glassy ones have 0.15 to 0.4 of it, and some lie between.", "The hybrid's gaps of these glasses can miss those of real films by about 2 eV either way. Silica's is 9.9 eV against a measured 8.9 (Afanas'ev and Stesmans, 2000)."], "this_stack": {"electron_barrier_ev": 1.096, "hole_barrier_ev": 2.197, "r2scan_gap_at_one_k_point_ev": 2.18}, "mean_of_all_stacks": {"electron_barrier_ev": 1.141, "hole_barrier_ev": 2.152, "percent_with_a_gap": 100.0}, "partly_crystallised": true, "strongest_bragg_peak_of_the_cations": 0.507, "mean_atom_of_the_channel_faces": {"bonds_to_insulator_anions": 1.938, "bonds_to_insulator_cations": 0.0, "bonds_along_the_face": 0.0, "share_with_under_four_bonds": 0.062}, "largest_force_left_ev_angstrom": 0.342, "quench_ps": 13.8, "structure_from_learned_potential": {"lattice_angstrom": [[10.9, 0.0, 0.0], [0.0, 10.9, 0.0], [0.0, 0.0, 30.533]], "sites_fractional": [["Ga", 0.9552, 0.9772, 0.447], ["Ga", 0.2682, 0.2559, 0.4429], ["Ga", 0.9911, 0.4863, 0.446], ["Ga", 0.2126, 0.7115, 0.4523], ["Ga", 0.5407, 0.0398, 0.453], ["Ga", 0.7738, 0.2527, 0.4477], ["Ga", 0.4762, 0.4728, 0.4362], ["Ga", 0.7492, 0.7569, 0.445], ["P", 0.1256, 0.3697, 0.4019], ["P", 0.3883, 0.1224, 0.4032], ["P", 0.1221, 0.8733, 0.4093], ["P", 0.3664, 0.6273, 0.4034], ["P", 0.6356, 0.3732, 0.403], ["P", 0.8722, 0.1214, 0.3984], ["P", 0.6231, 0.8849, 0.4038], ["P", 0.8707, 0.6206, 0.4025], ["Ga", 0.0009, 0.2474, 0.3564], ["Ga", 0.25, 0.9965, 0.3602], ["Ga", 0.0004, 0.7496, 0.3596], ["Ga", 0.2473, 0.4977, 0.3564], ["Ga", 0.5032, 0.2501, 0.3567], ["Ga", 0.7461, 0.9987, 0.3555], ["Ga", 0.4994, 0.7542, 0.3587], ["Ga", 0.7507, 0.5025, 0.3563], ["P", 0.125, 0.125, 0.3124], ["P", 0.375, 0.375, 0.3124], ["P", 0.125, 0.625, 0.3124], ["P", 0.375, 0.875, 0.3124], ["P", 0.625, 0.125, 0.3124], ["P", 0.875, 0.375, 0.3124], ["P", 0.625, 0.625, 0.3124], ["P", 0.875, 0.875, 0.3124], ["Ga", 0.0, 0.0, 0.2677], ["Ga", 0.25, 0.25, 0.2677], ["Ga", 0.0, 0.5, 0.2677], ["Ga", 0.25, 0.75, 0.2677], ["Ga", 0.5, 0.0, 0.2677], ["Ga", 0.75, 0.25, 0.2677], ["Ga", 0.5, 0.5, 0.2677], ["Ga", 0.75, 0.75, 0.2677], ["P", 0.125, 0.375, 0.2231], ["P", 0.375, 0.125, 0.2231], ["P", 0.125, 0.875, 0.2231], ["P", 0.375, 0.625, 0.2231], ["P", 0.625, 0.375, 0.2231], ["P", 0.875, 0.125, 0.2231], ["P", 0.625, 0.875, 0.2231], ["P", 0.875, 0.625, 0.2231], ["Ga", 0.0, 0.25, 0.1785], ["Ga", 0.25, 0.0, 0.1785], ["Ga", 0.0, 0.75, 0.1785], ["Ga", 0.25, 0.5, 0.1785], ["Ga", 0.5, 0.25, 0.1785], ["Ga", 0.75, 0.0, 0.1785], ["Ga", 0.5, 0.75, 0.1785], ["Ga", 0.75, 0.5, 0.1785], ["P", 0.125, 0.125, 0.1339], ["P", 0.375, 0.375, 0.1339], ["P", 0.125, 0.625, 0.1339], ["P", 0.375, 0.875, 0.1339], ["P", 0.625, 0.125, 0.1339], ["P", 0.875, 0.375, 0.1339], ["P", 0.625, 0.625, 0.1339], ["P", 0.875, 0.875, 0.1339], ["Ga", 0.0013, 0.9957, 0.0874], ["Ga", 0.2528, 0.2486, 0.0896], ["Ga", 0.0046, 0.4983, 0.0917], ["Ga", 0.2606, 0.7466, 0.0834], ["Ga", 0.4997, 0.9945, 0.0872], ["Ga", 0.7538, 0.2474, 0.0923], ["Ga", 0.5013, 0.4974, 0.0868], ["Ga", 0.756, 0.7478, 0.0887], ["P", 0.1257, 0.3767, 0.0472], ["P", 0.3779, 0.129, 0.043], ["P", 0.129, 0.8749, 0.0387], ["P", 0.392, 0.6107, 0.0321], ["P", 0.634, 0.3662, 0.047], ["P", 0.8717, 0.1288, 0.0461], ["P", 0.631, 0.8627, 0.0407], ["P", 0.8907, 0.6219, 0.0453], ["Ga", 0.9939, 0.2614, 0.003], ["Ga", 0.2255, 0.0399, 0.9992], ["Ga", 0.0295, 0.7169, 0.9961], ["Ga", 0.2373, 0.4834, 0.9939], ["Ga", 0.5218, 0.2395, 0.9989], ["Ga", 0.7298, 0.0231, 0.0025], ["Ga", 0.5679, 0.7023, 0.9891], ["Ga", 0.7767, 0.4772, 0.0073], ["O", 0.0995, 0.1274, 0.7592], ["O", 0.8651, 0.5354, 0.5875], ["Dy", 0.8866, 0.1433, 0.7377], ["O", 0.9468, 0.5077, 0.6685], ["O", 0.5616, 0.0809, 0.6135], ["Dy", 0.1627, 0.6032, 0.5456], ["Dy", 0.9721, 0.7157, 0.8284], ["O", 0.476, 0.3468, 0.958], ["O", 0.3256, 0.485, 0.5781], ["O", 0.8405, 0.021, 0.6085], ["Dy", 0.5016, 0.3397, 0.725], ["O", 0.155, 0.409, 0.527], ["O", 0.5022, 0.154, 0.6984], ["O", 0.3167, 0.2832, 0.7616], ["Dy", 0.1626, 0.94, 0.7219], ["Dy", 0.0197, 0.0383, 0.8226], ["Dy", 0.6886, 0.9231, 0.8176], ["Dy", 0.0337, 0.2454, 0.5231], ["O", 0.1719, 0.7423, 0.8725], ["O", 0.9577, 0.0756, 0.4956], ["O", 0.9994, 0.2804, 0.5914], ["O", 0.0216, 0.1179, 0.8927], ["O", 0.1162, 0.5597, 0.8046], ["O", 0.7065, 0.2676, 0.7374], ["O", 0.1113, 0.1564, 0.9772], ["O", 0.9869, 0.3502, 0.748], ["Dy", 0.791, 0.8316, 0.9165], ["O", 0.1688, 0.3441, 0.8511], ["Dy", 0.2751, 0.0126, 0.541], ["O", 0.8855, 0.2388, 0.6707], ["O", 0.3403, 0.1809, 0.5725], ["O", 0.0872, 0.6069, 0.4741], ["Dy", 0.0167, 0.104, 0.633], ["O", 0.7003, 0.8598, 0.5558], ["Dy", 0.1523, 0.5404, 0.899], ["O", 0.3784, 0.3743, 0.4703], ["Hf", 0.8648, 0.3762, 0.6199], ["O", 0.1445, 0.6137, 0.9696], ["O", 0.8987, 0.3547, 0.4747], ["Hf", 0.9597, 0.6693, 0.6322], ["O", 0.8732, 0.366, 0.9696], ["Dy", 0.6832, 0.2649, 0.8114], ["O", 0.1838, 0.2468, 0.667], ["Dy", 0.7759, 0.4815, 0.9071], ["Dy", 0.0994, 0.6344, 0.7355], ["Dy", 0.1993, 0.2073, 0.9095], ["O", 0.9811, 0.0043, 0.6965], ["O", 0.2685, 0.7488, 0.72], ["O", 0.1531, 0.638, 0.6189], ["O", 0.0263, 0.7621, 0.6862], ["O", 0.8317, 0.9941, 0.9557], ["Dy", 0.5362, 0.4784, 0.611], ["O", 0.657, 0.1543, 0.478], ["O", 0.7177, 0.9994, 0.6937], ["Dy", 0.6876, 0.1816, 0.6588], ["Dy", 0.8538, 0.843, 0.7165], ["O", 0.4524, 0.8756, 0.8568], ["O", 0.6977, 0.5888, 0.9665], ["O", 0.2907, 0.73, 0.5058], ["O", 0.6196, 0.8006, 0.7625], ["Dy", 0.3723, 0.1309, 0.8108], ["O", 0.2126, 0.3895, 0.9435], ["O", 0.5729, 0.0828, 0.7952], ["O", 0.6501, 0.6812, 0.4858], ["O", 0.4905, 0.3401, 0.8134], ["Dy", 0.3689, 0.1466, 0.644], ["Dy", 0.2828, 0.8299, 0.8134], ["Dy", 0.8233, 0.1402, 0.9069], ["Dy", 0.6014, 0.1742, 0.5514], ["O", 0.6037, 0.1065, 0.9711], ["O", 0.4989, 0.8414, 0.6756], ["O", 0.2151, 0.4711, 0.7203], ["O", 0.0917, 0.0303, 0.5691], ["O", 0.5145, 0.3509, 0.5508], ["O", 0.8508, 0.9695, 0.7779], ["Hf", 0.3315, 0.3399, 0.5369], ["Dy", 0.6693, 0.897, 0.6268], ["O", 0.5979, 0.5245, 0.738], ["O", 0.8767, 0.6591, 0.7615], ["O", 0.9502, 0.5292, 0.8751], ["O", 0.8, 0.7544, 0.6505], ["O", 0.5583, 0.7876, 0.936], ["Hf", 0.1562, 0.2883, 0.7287], ["Dy", 0.9829, 0.3871, 0.8197], ["O", 0.2262, 0.1884, 0.4965], ["O", 0.4122, 0.6508, 0.8013], ["O", 0.9691, 0.7769, 0.9445], ["O", 0.6126, 0.5406, 0.8701], ["Dy", 0.4837, 0.9984, 0.9137], ["O", 0.3705, 0.8645, 0.5787], ["Dy", 0.4901, 0.3626, 0.8905], ["O", 0.879, 0.1971, 0.8207], ["Dy", 0.5339, 0.9779, 0.7292], ["O", 0.4089, 0.6008, 0.6584], ["O", 0.2496, 0.9828, 0.659], ["O", 0.4229, 0.3498, 0.6558], ["Dy", 0.4973, 0.7854, 0.5301], ["O", 0.351, 0.5204, 0.8777], ["O", 0.6951, 0.4079, 0.6588], ["Dy", 0.1091, 0.901, 0.9104], ["Dy", 0.3187, 0.7908, 0.642], ["O", 0.6885, 0.0008, 0.8842], ["O", 0.7033, 0.3016, 0.8869], ["O", 0.9628, 0.7474, 0.5684], ["Dy", 0.2556, 0.4699, 0.6479], ["O", 0.7358, 0.2705, 0.5899], ["O", 0.2123, 0.0088, 0.8457], ["O", 0.3439, 0.9732, 0.764], ["O", 0.7874, 0.4416, 0.801], ["Dy", 0.6796, 0.6101, 0.7994], ["Dy", 0.9072, 0.9369, 0.5483], ["Dy", 0.468, 0.682, 0.7238], ["O", 0.0901, 0.8296, 0.7824], ["Dy", 0.4742, 0.6809, 0.8772], ["O", 0.9457, 0.8904, 0.8664], ["Dy", 0.8054, 0.449, 0.7211], ["Dy", 0.3067, 0.4657, 0.8082], ["O", 0.404, 0.1711, 0.8831], ["Dy", 0.7636, 0.6682, 0.5469], ["O", 0.5826, 0.6447, 0.5753], ["O", 0.2798, 0.9991, 0.9425], ["O", 0.4696, 0.9875, 0.5045], ["O", 0.8641, 0.8533, 0.4749], ["O", 0.7551, 0.7432, 0.8491]]}, "structure_after_r2scan": {"lattice_angstrom": [[10.9, 0.0, 0.0], [0.0, 10.9, 0.0], [0.0, 0.0, 30.533]], "sites_fractional": [["Ga", 0.9522, 0.9787, 0.4472], ["Ga", 0.2617, 0.2562, 0.4433], ["Ga", 0.9879, 0.4853, 0.4479], ["Ga", 0.2103, 0.7074, 0.4528], ["Ga", 0.5347, 0.0432, 0.4557], ["Ga", 0.7723, 0.2494, 0.4494], ["Ga", 0.4709, 0.4706, 0.437], ["Ga", 0.7462, 0.7603, 0.4465], ["P", 0.1213, 0.3706, 0.4021], ["P", 0.3855, 0.1242, 0.4039], ["P", 0.1197, 0.872, 0.4101], ["P", 0.3645, 0.6261, 0.4032], ["P", 0.6331, 0.3724, 0.4043], ["P", 0.87, 0.1217, 0.3981], ["P", 0.6196, 0.8877, 0.405], ["P", 0.8676, 0.6214, 0.4041], ["Ga", 0.9995, 0.2469, 0.3563], ["Ga", 0.2492, 0.9957, 0.3607], ["Ga", 0.9985, 0.7483, 0.3601], ["Ga", 0.246, 0.4965, 0.3566], ["Ga", 0.5024, 0.2499, 0.3573], ["Ga", 0.7443, 0.9977, 0.3558], ["Ga", 0.4991, 0.7542, 0.3592], ["Ga", 0.7492, 0.5016, 0.3572], ["P", 0.125, 0.125, 0.3124], ["P", 0.375, 0.375, 0.3124], ["P", 0.125, 0.625, 0.3124], ["P", 0.375, 0.875, 0.3124], ["P", 0.625, 0.125, 0.3124], ["P", 0.875, 0.375, 0.3124], ["P", 0.625, 0.625, 0.3124], ["P", 0.875, 0.875, 0.3124], ["Ga", 0.0, 0.0, 0.2677], ["Ga", 0.25, 0.25, 0.2677], ["Ga", 0.0, 0.5, 0.2677], ["Ga", 0.25, 0.75, 0.2677], ["Ga", 0.5, 0.0, 0.2677], ["Ga", 0.75, 0.25, 0.2677], ["Ga", 0.5, 0.5, 0.2677], ["Ga", 0.75, 0.75, 0.2677], ["P", 0.125, 0.375, 0.2231], ["P", 0.375, 0.125, 0.2231], ["P", 0.125, 0.875, 0.2231], ["P", 0.375, 0.625, 0.2231], ["P", 0.625, 0.375, 0.2231], ["P", 0.875, 0.125, 0.2231], ["P", 0.625, 0.875, 0.2231], ["P", 0.875, 0.625, 0.2231], ["Ga", 0.0, 0.25, 0.1785], ["Ga", 0.25, 0.0, 0.1785], ["Ga", 0.0, 0.75, 0.1785], ["Ga", 0.25, 0.5, 0.1785], ["Ga", 0.5, 0.25, 0.1785], ["Ga", 0.75, 0.0, 0.1785], ["Ga", 0.5, 0.75, 0.1785], ["Ga", 0.75, 0.5, 0.1785], ["P", 0.125, 0.125, 0.1339], ["P", 0.375, 0.375, 0.1339], ["P", 0.125, 0.625, 0.1339], ["P", 0.375, 0.875, 0.1339], ["P", 0.625, 0.125, 0.1339], ["P", 0.875, 0.375, 0.1339], ["P", 0.625, 0.625, 0.1339], ["P", 0.875, 0.875, 0.1339], ["Ga", 0.0017, 0.9951, 0.0881], ["Ga", 0.2518, 0.2486, 0.0895], ["Ga", 0.0035, 0.4988, 0.0903], ["Ga", 0.2609, 0.7466, 0.0832], ["Ga", 0.4982, 0.9944, 0.0869], ["Ga", 0.7524, 0.2495, 0.092], ["Ga", 0.5004, 0.4996, 0.0865], ["Ga", 0.756, 0.7468, 0.0877], ["P", 0.1238, 0.3726, 0.0461], ["P", 0.375, 0.1284, 0.0428], ["P", 0.1289, 0.877, 0.04], ["P", 0.3877, 0.6107, 0.0326], ["P", 0.6339, 0.3707, 0.0467], ["P", 0.8715, 0.1268, 0.0478], ["P", 0.6273, 0.8625, 0.0407], ["P", 0.8878, 0.6198, 0.0427], ["Ga", 0.9908, 0.2555, 0.0023], ["Ga", 0.2212, 0.0407, 0.9979], ["Ga", 0.0316, 0.7217, 0.9964], ["Ga", 0.2352, 0.4788, 0.9921], ["Ga", 0.5137, 0.2491, 0.0003], ["Ga", 0.7251, 0.0256, 0.0047], ["Ga", 0.5586, 0.7056, 0.9881], ["Ga", 0.7731, 0.4754, 0.0019], ["O", 0.0632, 0.1364, 0.7582], ["O", 0.8603, 0.5535, 0.5904], ["Dy", 0.846, 0.1386, 0.7374], ["O", 0.94, 0.5245, 0.6725], ["O", 0.5422, 0.1, 0.6171], ["Dy", 0.1653, 0.6002, 0.5466], ["Dy", 0.9369, 0.72, 0.822], ["O", 0.4481, 0.3589, 0.9633], ["O", 0.3196, 0.4853, 0.5785], ["O", 0.8109, 0.0537, 0.6034], ["Dy", 0.4676, 0.3521, 0.7329], ["O", 0.1461, 0.409, 0.5281], ["O", 0.472, 0.1667, 0.7038], ["O", 0.2896, 0.2739, 0.7705], ["Dy", 0.1332, 0.942, 0.7218], ["Dy", 0.9856, 0.0468, 0.8237], ["Dy", 0.6507, 0.9241, 0.8213], ["Dy", 0.0263, 0.2462, 0.5267], ["O", 0.2122, 0.7493, 0.8782], ["O", 0.9474, 0.0836, 0.4942], ["O", 0.9729, 0.2932, 0.5935], ["O", 0.9719, 0.1721, 0.8872], ["O", 0.1161, 0.6061, 0.8042], ["O", 0.6756, 0.2895, 0.7392], ["O", 0.1022, 0.1488, 0.9732], ["O", 0.9924, 0.4, 0.7536], ["Dy", 0.8012, 0.8484, 0.9149], ["O", 0.1417, 0.3645, 0.8503], ["Dy", 0.2607, 0.0234, 0.5432], ["O", 0.8621, 0.2532, 0.6747], ["O", 0.3095, 0.1895, 0.5769], ["O", 0.0846, 0.6059, 0.4757], ["Dy", 0.9875, 0.1208, 0.6341], ["O", 0.6813, 0.8738, 0.5586], ["Dy", 0.1321, 0.55, 0.8998], ["O", 0.3689, 0.376, 0.4705], ["Hf", 0.8518, 0.3987, 0.6259], ["O", 0.1456, 0.6161, 0.9709], ["O", 0.8952, 0.3534, 0.4762], ["Hf", 0.9512, 0.686, 0.6329], ["O", 0.8623, 0.3468, 0.9702], ["Dy", 0.6561, 0.2727, 0.8139], ["O", 0.1699, 0.259, 0.6711], ["Dy", 0.7445, 0.5178, 0.8947], ["Dy", 0.0745, 0.6142, 0.7327], ["Dy", 0.1668, 0.2163, 0.9045], ["O", 0.9529, 0.0076, 0.6951], ["O", 0.2476, 0.7493, 0.7275], ["O", 0.1426, 0.6438, 0.6194], ["O", 0.0184, 0.7718, 0.6888], ["O", 0.8267, 0.0027, 0.9577], ["Dy", 0.5344, 0.4756, 0.609], ["O", 0.6558, 0.153, 0.4809], ["O", 0.6957, 0.0241, 0.6963], ["Dy", 0.6532, 0.2165, 0.6644], ["Dy", 0.8376, 0.8449, 0.7181], ["O", 0.4446, 0.8977, 0.8558], ["O", 0.6899, 0.5928, 0.964], ["O", 0.2912, 0.7218, 0.506], ["O", 0.588, 0.8064, 0.7641], ["Dy", 0.3448, 0.114, 0.8152], ["O", 0.1906, 0.3914, 0.9416], ["O", 0.5494, 0.092, 0.7965], ["O", 0.6461, 0.6918, 0.4882], ["O", 0.4808, 0.3826, 0.8096], ["Dy", 0.3472, 0.1547, 0.6472], ["Dy", 0.253, 0.8037, 0.8033], ["Dy", 0.7912, 0.1721, 0.9191], ["Dy", 0.6112, 0.1787, 0.556], ["O", 0.6074, 0.1234, 0.9716], ["O", 0.4813, 0.854, 0.6756], ["O", 0.2318, 0.4708, 0.725], ["O", 0.0703, 0.0512, 0.5695], ["O", 0.5034, 0.342, 0.5498], ["O", 0.8194, 0.9646, 0.7807], ["Hf", 0.3224, 0.3381, 0.5374], ["Dy", 0.6545, 0.9212, 0.6294], ["O", 0.576, 0.5364, 0.7383], ["O", 0.8677, 0.662, 0.7559], ["O", 0.9379, 0.5477, 0.8719], ["O", 0.7893, 0.7752, 0.651], ["O", 0.5254, 0.799, 0.9388], ["Hf", 0.1373, 0.2933, 0.7337], ["Dy", 0.953, 0.3817, 0.8241], ["O", 0.2194, 0.189, 0.497], ["O", 0.3991, 0.6546, 0.8033], ["O", 0.9762, 0.7834, 0.9443], ["O", 0.5633, 0.5638, 0.8757], ["Dy", 0.4771, 0.0099, 0.9153], ["O", 0.3529, 0.8701, 0.5787], ["Dy", 0.4628, 0.3779, 0.8948], ["O", 0.8506, 0.2098, 0.8082], ["Dy", 0.5099, 0.987, 0.7308], ["O", 0.3939, 0.6128, 0.6576], ["O", 0.2339, 0.9871, 0.6609], ["O", 0.4225, 0.3573, 0.656], ["Dy", 0.4852, 0.7914, 0.5307], ["O", 0.3238, 0.5217, 0.8787], ["O", 0.6902, 0.4415, 0.6624], ["Dy", 0.1215, 0.8986, 0.9084], ["Dy", 0.302, 0.8002, 0.6414], ["O", 0.6821, 0.016, 0.8858], ["O", 0.6752, 0.3242, 0.888], ["O", 0.9457, 0.7728, 0.5724], ["Dy", 0.2547, 0.4742, 0.6496], ["O", 0.7048, 0.3071, 0.5971], ["O", 0.1768, 0.0376, 0.8536], ["O", 0.3172, 0.9696, 0.7657], ["O", 0.7552, 0.4628, 0.8116], ["Dy", 0.6076, 0.6087, 0.8052], ["Dy", 0.8888, 0.9526, 0.5478], ["Dy", 0.4487, 0.6906, 0.7218], ["O", 0.0605, 0.8573, 0.7854], ["Dy", 0.4199, 0.7058, 0.8838], ["O", 0.945, 0.8898, 0.8679], ["Dy", 0.7799, 0.4752, 0.7266], ["Dy", 0.2821, 0.4733, 0.8094], ["O", 0.3892, 0.1841, 0.8836], ["Dy", 0.7515, 0.6848, 0.5504], ["O", 0.5702, 0.6475, 0.5749], ["O", 0.2806, 0.992, 0.9435], ["O", 0.4547, 0.991, 0.5054], ["O", 0.8598, 0.8581, 0.4764], ["O", 0.737, 0.7382, 0.851]]}, "definitions": "The barrier for holes is the channel's valence edge less the insulator's, and that for electrons is the insulator's conduction edge less the channel's. By our own rule, the glass's valence edge passes over one filled level for every 20 anions, which in oxides usually puts it 0.2 to 0.7 eV under the highest, and with nitrogen can put it further. Its conduction edge passes over up to as many empty levels that are spread over fewer than ten atoms.", "run_times": ["r²SCAN and HSE06 on the channel's crystal in our DFT code (8 atoms): 15 s on 16 vCPUs (AMD EPYC).", "melt, quench and vibrations of the glass with PET-MAD, 6 runs (97 atoms): 1,335 to 1,439 s each on 4 vCPUs (AMD EPYC).", "r²SCAN relaxation of the glass in our DFT code, 6 runs (97 atoms): 155 to 1,156 s each on 16 vCPUs (AMD EPYC, Intel Xeon).", "levels of the glass in our DFT code, once with HSE06 and twice with dielectric-dependent PBE0, 6 runs (97 atoms): 269 to 826 s each on 16 vCPUs (AMD EPYC, Intel Xeon).", "melt and quench of the insulator on the channel with PET-MAD, 10 runs (212 atoms): 507 to 1,205 s each on 16 vCPUs (AMD EPYC, Intel Xeon).", "r²SCAN relaxation of the stack in our DFT code, 10 runs (212 atoms): 209 to 507 s each on 16 vCPUs (AMD EPYC, Intel Xeon)."]}